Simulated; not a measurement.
{"formula": "C28H28Cl6Fe2N4O2S2", "space_group": "P-1", "property": "electric field gradients and quadrupole couplings", "method": {"name": "r²SCAN+rVV10", "program": "dft", "known_error": "In our tests on 74 crystals, 83 quadrupole couplings of various elements lay typically 10% from the measured ones, and within 25% four times in five, though small ones can be far off."}, "notes": ["The gradients are for atoms at rest. Vzz is the tensor's principal value of largest size. A coupling is the size of eQVzz/h, for the isotope's tabulated quadrupole moment Q (Stone, IAEA, INDC(NDS)-0833, 2021). A site's number counts its element's sites in the structure's order.", "Our tests had no ²H, and no ¹⁴N in a molecule. Where water or a CH₃, NH₃ or NH₄ group turns, a measured coupling is an average, and can be far smaller.", "The remaining notes are on the crystal's structure and ground state.", "In a crystal of molecules, the gap in r²SCAN+rVV10 was typically 35 to 45% narrower than by G₀W₀ in our tests."], "caution": "Some of these results are doubtful; see the notes after them.", "structure": {"cell": {"a": 9.541, "b": 9.809, "c": 10.598, "alpha": 94.07, "beta": 112.83, "gamma": 115.58}, "sites": [["N", "2i", 0.0951, 0.0444, 0.1947], ["N", "2i", 0.2194, 0.0652, 0.4352], ["H", "2i", -0.0025, 0.3774, 0.0854], ["H", "2i", 0.0602, 0.7226, 0.1672], ["H", "2i", 0.1295, 0.971, 0.9667], ["H", "2i", 0.1226, 0.1478, 0.9749], ["H", "2i", 0.1934, 0.0391, 0.5176], ["H", "2i", 0.2229, 0.1183, 0.2185], ["H", "2i", 0.203, 0.3988, 0.3551], ["H", "2i", 0.2036, 0.4857, 0.9567], ["H", "2i", 0.2387, 0.7342, 0.439], ["H", "2i", 0.2906, 0.8382, 0.0607], ["H", "2i", 0.3705, 0.7493, 0.6815], ["H", "2i", 0.3907, 0.0781, 0.7352], ["H", "2i", 0.4661, 0.4257, 0.8533], ["H", "2i", 0.4652, 0.4796, 0.6077], ["Fe", "2i", 0.3269, 0.6436, 0.2387], ["C", "2i", 0.0422, 0.02, 0.9512], ["C", "2i", 0.0706, 0.002, 0.3039], ["C", "2i", 0.1361, 0.417, 0.1319], ["C", "2i", 0.2, 0.7688, 0.2242], ["C", "2i", 0.2454, 0.4291, 0.2751], ["C", "2i", 0.2448, 0.4748, 0.0639], ["C", "2i", 0.2936, 0.7743, 0.368], ["C", "2i", 0.3105, 0.7076, 0.7497], ["C", "2i", 0.3213, 0.8306, 0.1684], ["C", "2i", 0.3914, 0.1395, 0.4587], ["C", "2i", 0.4206, 0.4937, 0.2947], ["C", "2i", 0.4205, 0.5222, 0.1646], ["C", "2i", 0.4758, 0.842, 0.4024], ["C", "2i", 0.4916, 0.8753, 0.2771], ["O", "2i", 0.4304, 0.1837, 0.3649], ["S", "2i", 0.1254, 0.1265, 0.7107], ["Cl", "2i", 0.1838, 0.4986, 0.6869], ["Cl", "2i", 0.1759, 0.7909, 0.7418], ["Cl", "2i", 0.4843, 0.7721, 0.9253]], "relaxed_in": "r²SCAN+rVV10", "starting_structure": "a measured one from the Crystallography Open Database"}, "values": {"sites": {"N1": {"Vzz_1e21_V_per_m2": -6.65, "asymmetry": 0.5, "isotope": "14N", "quadrupole_coupling_size_MHz": 3.28, "highest_NQR_line_MHz": 2.87}, "N2": {"Vzz_1e21_V_per_m2": -7.26, "asymmetry": 0.36, "isotope": "14N", "quadrupole_coupling_size_MHz": 3.59, "highest_NQR_line_MHz": 3.02}, "H1": {"Vzz_1e21_V_per_m2": 2.97, "asymmetry": 0.05, "isotope": "2H", "quadrupole_coupling_size_MHz": 0.206, "highest_NQR_line_MHz": 0.157}, "H2": {"Vzz_1e21_V_per_m2": 2.97, "asymmetry": 0.05, "isotope": "2H", "quadrupole_coupling_size_MHz": 0.205, "highest_NQR_line_MHz": 0.156}, "H3": {"Vzz_1e21_V_per_m2": 2.66, "asymmetry": 0.06, "isotope": "2H", "quadrupole_coupling_size_MHz": 0.184, "highest_NQR_line_MHz": 0.141}, "H4": {"Vzz_1e21_V_per_m2": 2.6, "asymmetry": 0.07, "isotope": "2H", "quadrupole_coupling_size_MHz": 0.18, "highest_NQR_line_MHz": 0.138}, "H5": {"Vzz_1e21_V_per_m2": 3.32, "asymmetry": 0.19, "isotope": "2H", "quadrupole_coupling_size_MHz": 0.23, "highest_NQR_line_MHz": 0.183}, "H6": {"Vzz_1e21_V_per_m2": 2.95, "asymmetry": 0.21, "isotope": "2H", "quadrupole_coupling_size_MHz": 0.204, "highest_NQR_line_MHz": 0.164}, "H7": {"Vzz_1e21_V_per_m2": 2.97, "asymmetry": 0.06, "isotope": "2H", "quadrupole_coupling_size_MHz": 0.205, "highest_NQR_line_MHz": 0.157}, "H8": {"Vzz_1e21_V_per_m2": 2.95, "asymmetry": 0.06, "isotope": "2H", "quadrupole_coupling_size_MHz": 0.204, "highest_NQR_line_MHz": 0.156}, "H9": {"Vzz_1e21_V_per_m2": 3.0, "asymmetry": 0.06, "isotope": "2H", "quadrupole_coupling_size_MHz": 0.208, "highest_NQR_line_MHz": 0.159}, "H10": {"Vzz_1e21_V_per_m2": 2.95, "asymmetry": 0.06, "isotope": "2H", "quadrupole_coupling_size_MHz": 0.204, "highest_NQR_line_MHz": 0.156}, "H11": {"Vzz_1e21_V_per_m2": 2.44, "asymmetry": 0.0, "isotope": "2H", "quadrupole_coupling_size_MHz": 0.169, "highest_NQR_line_MHz": 0.127}, "H12": {"Vzz_1e21_V_per_m2": 2.88, "asymmetry": 0.08, "isotope": "2H", "quadrupole_coupling_size_MHz": 0.199, "highest_NQR_line_MHz": 0.153}, "H13": {"Vzz_1e21_V_per_m2": 2.94, "asymmetry": 0.05, "isotope": "2H", "quadrupole_coupling_size_MHz": 0.203, "highest_NQR_line_MHz": 0.155}, "H14": {"Vzz_1e21_V_per_m2": 2.98, "asymmetry": 0.05, "isotope": "2H", "quadrupole_coupling_size_MHz": 0.206, "highest_NQR_line_MHz": 0.157}, "Fe": {"Vzz_1e21_V_per_m2": 10.7, "asymmetry": 0.23}, "C1": {"Vzz_1e21_V_per_m2": 2.96, "asymmetry": 0.34}, "C2": {"Vzz_1e21_V_per_m2": 2.29, "asymmetry": 0.97}, "C3": {"Vzz_1e21_V_per_m2": 1.88, "asymmetry": 0.29}, "C4": {"Vzz_1e21_V_per_m2": 2.09, "asymmetry": 0.28}, "C5": {"Vzz_1e21_V_per_m2": 1.9, "asymmetry": 0.27}, "C6": {"Vzz_1e21_V_per_m2": 1.98, "asymmetry": 0.31}, "C7": {"Vzz_1e21_V_per_m2": 1.7, "asymmetry": 0.5}, "C8": {"Vzz_1e21_V_per_m2": -4.57, "asymmetry": 0.04}, "C9": {"Vzz_1e21_V_per_m2": 2.06, "asymmetry": 0.29}, "C10": {"Vzz_1e21_V_per_m2": 3.29, "asymmetry": 0.78}, "C11": {"Vzz_1e21_V_per_m2": 2.14, "asymmetry": 0.19}, "C12": {"Vzz_1e21_V_per_m2": 2.16, "asymmetry": 0.32}, "C13": {"Vzz_1e21_V_per_m2": 1.04, "asymmetry": 0.41}, "C14": {"Vzz_1e21_V_per_m2": 1.83, "asymmetry": 0.63}, "O": {"Vzz_1e21_V_per_m2": -14.3, "asymmetry": 0.33, "isotope": "17O", "quadrupole_coupling_size_MHz": 8.85, "highest_NQR_line_MHz": 2.6}, "S": {"Vzz_1e21_V_per_m2": 20.2, "asymmetry": 0.81, "isotope": "33S", "quadrupole_coupling_size_MHz": 34.0, "highest_NQR_line_MHz": 18.8}, "Cl1": {"Vzz_1e21_V_per_m2": 38.0, "asymmetry": 0.01, "Vzz_axis": "towards a neighbouring C", "isotope": "35Cl", "quadrupole_coupling_size_MHz": 75.1, "highest_NQR_line_MHz": 37.6}, "Cl2": {"Vzz_1e21_V_per_m2": 37.6, "asymmetry": 0.04, "Vzz_axis": "towards a neighbouring C", "isotope": "35Cl", "quadrupole_coupling_size_MHz": 74.2, "highest_NQR_line_MHz": 37.1}, "Cl3": {"Vzz_1e21_V_per_m2": 38.3, "asymmetry": 0.02, "Vzz_axis": "towards a neighbouring C", "isotope": "35Cl", "quadrupole_coupling_size_MHz": 75.6, "highest_NQR_line_MHz": 37.8}}}, "ground_state": {"method": "r²SCAN+rVV10", "program": "dft", "energy_above_hull_meV_per_atom": 320, "magnetic_order": "none"}, "notes_on_the_results": {"notes": ["By Löwdin's projections, Cl1's p orbital along the axis of Vzz holds 1.24 electrons, and the two across it 1.94 each on average; Cl2's p orbital along the axis of Vzz holds 1.25 electrons, and the two across it 1.94 each on average; Cl3's p orbital along the axis of Vzz holds 1.24 electrons, and the two across it 1.94 each on average. These counts move charge from anions to cations, so they compare only between sites with like neighbours, and to about 0.03 electron. In our tests such counts followed large changes of a gradient, but not always those of about 10%.", "Where the asymmetry is near 1, Vzz's sign and axis say little.", "The remaining notes are on the crystal's structure and ground state.", "Its volume ends 7% smaller than in the measured structure from which it began. The calculation leaves out thermal and zero-point expansion."]}, "run_times": {"this_property": ["r²SCAN+rVV10 single point with electric field gradients (72 atoms, 60 k-points): 54 s on 16 vCPUs (Intel Xeon).", "r²SCAN+rVV10 single point (72 atoms, 60 k-points): 99 s on 16 vCPUs (Intel Xeon).", "Together these used 41 vCPU-minutes."]}}